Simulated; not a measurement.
{"formula": "Au6GeBi2", "space_group": "P-3m1", "property": "plasma frequency and Fermi velocity", "method": {"name": "r²SCAN", "program": "The DFT code and BoltzTraP2 26.3.1", "known_error": "In our tests on 28 metals, its plasma frequencies missed the measured ones by 13% in the median and were mostly too high, most of all in the magnets Fe and FeSn, at 1.7 and 2.6 times the measured."}, "notes": ["BoltzTraP2 interpolated the bands from 376 irreducible k-points. The sums over the Fermi surface are at 300 K, without spin–orbit coupling. The plasma frequency is Drude's, unscreened. All electrons are taken to have one mean free path λ, which isn't calculated. Correlations that make electrons heavier are left out."], "structure": {"cell": {"a": 6.136, "c": 5.727}, "sites": [["Au", "6i", 0.1788, 0.8212, 0.3118], ["Ge", "1a", 0, 0, 0], ["Bi", "2d", "1/3", "2/3", 0.8214]], "relaxed_in": "r²SCAN", "starting_structure": "a calculated one from the Alexandria database"}, "values": {"plasma_frequency_eV": 5.35, "rms_fermi_velocity_1e5_m_per_s": 8.34, "resistivity_times_mean_free_path_1e-16_ohm_m2": 14.9, "lowest_plasma_frequency_eV": 5.27, "highest_plasma_frequency_eV": 5.49, "resistivity_times_mean_free_path_along_best_axis_1e-16_ohm_m2": 14.9, "resistivity_times_mean_free_path_along_worst_axis_1e-16_ohm_m2": 15.0}, "ground_state": {"method": "r²SCAN", "program": "dft", "energy_above_hull_meV_per_atom": 102, "magnetic_order": "none"}, "notes_on_the_results": {"notes": ["The plasma frequency is 5.27 eV in the ab plane and 5.49 along c, with a root mean square of 5.35. On their own k-mesh, these sums have 0.33 states per eV and atom at the Fermi level.", "The resistivity times λ is 14.9 × 10⁻¹⁶ Ω m² in the ab plane and 15.0 along c, with a harmonic mean of 14.9.", "The remaining notes are on the crystal's structure and ground state.", "Spin–orbit coupling takes the ground state's density of states at the Fermi level from 0.34 to 0.41 per eV per atom."]}, "run_times": {"this_property": ["r²SCAN single point with band energies (9 atoms, 336 k-points, bands at 62 k-points): 19 s on 4 vCPUs (AMD EPYC).", "r²SCAN single point with band energies, 4 runs (9 atoms, 336 k-points): from 12 s (bands at 162 k-points) to 25 s (bands at 320 k-points) on 16 vCPUs (AMD EPYC), summing to 72 s.", "BoltzTraP2, band interpolation and Boltzmann transport, 3 runs (9 atoms, 5 bands): from 10 s (62 irreducible k-points) to 12 s (376 irreducible k-points) on 4 vCPUs (AMD EPYC), summing to 33 s.", "Together these used 23 vCPU-minutes."]}}